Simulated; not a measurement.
{"formula": "MoCrGaC", "space_group": "P-6m2", "property": "orbital make-up of the electronic states", "method": {"name": "r²SCAN, with Löwdin's projections of the states", "program": "our DFT code", "known_error": "In our tests on 61 crystals, our DFT code and VASP agreed within 0.05 eV on a centre and 1 point on a share nine times in ten, but another choice of orbitals often changes a share by 10 to 60% of itself, and typically moves a centre by 0.1 eV, or by 0.3 for an early metal's d and 0.7 for a metal's p."}, "notes": ["Our DFT code projects the states on free atoms' orbitals, made orthogonal by Löwdin's method, and our own script averages over energy, so counts and shares are approximate.", "A shell's centre is the mean energy of the middle 80% of its filled states, over all its element's atoms, and its marks are the means around their 10% and 90% points. Its count includes its share of the bonds, so a formally empty shell has one too.", "Energies are from the Fermi level, and states are counted down to −17 eV. A shell may have gaps between its marks, so its centre is a mean and needn't be a level. Weight in a distant band can pull a mark far out, and the centre too.", "Densities of states are of both spins, and are converged to about 5%, except beside narrow peaks and in dips. Those at the Fermi level are averaged over about 0.1 eV, so beside a steep edge they take in its tail.", "The rest of the states lies in shells that aren't named, such as most elements' outer s, or in no orbital, as between the atoms. Most metals' empty p shells aren't projected on, so their neighbours' counts and shares take in part of that weight.", "The remaining notes are on the crystal's structure and ground state.", "r²SCAN puts the magnetic metals Cr, Fe and Co too low in energy beside many of their compounds, so one that has been made can seem unstable, most of all where that element is among its competing phases.", "r²SCAN can give a metal moments that are too large, or that the real one lacks, and can choose the wrong order."], "caution": "The crystal's structure or ground state is in some doubt; see the notes after the results.", "values": {"filled_shells": {"Mo 4d": {"electrons_per_atom": 5.1, "centre_eV": -3.45, "lower_mark_eV": -7.9, "upper_mark_eV": -0.7}, "Cr 3d": {"electrons_per_atom": 5.0, "centre_eV": -2.55, "lower_mark_eV": -6.3, "upper_mark_eV": -0.5}, "Ga 4s": {"electrons_per_atom": 1.1, "centre_eV": -6.73, "lower_mark_eV": -9.6, "upper_mark_eV": -3.3}, "Ga 4p": {"electrons_per_atom": 2.1, "centre_eV": -3.63, "lower_mark_eV": -8.2, "upper_mark_eV": -1.3}, "C 2p": {"electrons_per_atom": 3.2, "centre_eV": -5.11, "lower_mark_eV": -6.7, "upper_mark_eV": -3.0}}, "states_at_the_fermi_level_per_eV_per_atom": 0.37, "mean_states_per_eV_per_atom_in_ranges_from_the_fermi_level": {"−1.5 to 0 eV": 0.55, "−0.3 to 0 eV": 0.42, "0 to 0.3 eV": 0.42, "0 to 1.5 eV": 0.6}, "shares_at_the_fermi_level_percent": {"Mo 4d": 42, "Cr 3d": 42, "Ga 4p": 8, "C 2p": 5, "Ga 4s": 1, "the rest": 3}, "states_at_the_fermi_level_per_eV_per_atom_of_its_element": {"Mo 4d": 0.62, "Cr 3d": 0.62, "Ga 4s": 0.014, "Ga 4p": 0.12, "C 2p": 0.068}}, "structure": {"cell": {"a": 2.991, "c": 12.916}, "sites": [["Mo", "2g", 0, 0, 0.3347], ["Cr", "2h", "1/3", "2/3", 0.16], ["Ga", "1a", 0, 0, 0], ["Ga", "1d", "1/3", "2/3", 0.5], ["C", "2i", "2/3", "1/3", 0.2382]], "relaxed_in": "r²SCAN", "starting_structure": "a calculated one, made by putting other elements into a structure from the Materials Project or the Crystallography Open Database and relaxing it with the learned potential PET-OMat"}, "ground_state": {"method": "r²SCAN", "program": "our DFT code", "energy_above_hull_meV_per_atom": 10, "magnetic_order": "ferromagnetic", "kind_of_order_is_decided_in_this_method": false}, "notes_on_the_results": {"notes": ["Within 1.5 eV of the Fermi level the density of states, per eV and atom and averaged over about 0.1 eV, is highest (0.97) at +0.75 eV. It stays above half of that from +0.23 to +1.33 eV. Within 1.5 eV of the Fermi level it is lowest (0.35) at the upper end of that range.", "The remaining notes are on the crystal's structure and ground state.", "The magnetic order is undecided, since the lowest states are too close to rank with confidence."]}, "run_times": {"this_property": ["Our DFT code, r²SCAN single point with density of states (8 atoms, 588 k-points, 3,125-point k-mesh for the density of states, spin-polarised): 26 s on 16 vCPUs (AMD EPYC)."]}}